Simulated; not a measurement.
{"formula": "Ag3VO4", "space_group": "C2/c", "property": "relaxed structure and ground state", "method": {"name": "r²SCAN", "program": "ABINIT 10.8.3", "in_general": "The crystal is relaxed with density functional theory in ABINIT, a plane-wave PAW code, using r²SCAN, a meta-GGA functional, with spin. DFT starts from a learned potential's guess (PET-MAD or PET-OMat) where that lies near the starting structure, and from the starting structure too where the guess goes far. A few collinear magnetic orders are tried wherever a moment survives, and the relaxation keeps the starting symmetry unless such an order lowers it. All this is at 0 K, for perfectly ordered crystals, without zero-point energy, spin–orbit coupling, a Hubbard U or long-range dispersion forces. ABINIT's PAW files are the JTH set, which was made with PBE.", "caveats": ["With this program's PAW files, the formation energies of some oxides, nitrides and fluorides lay 0.04 to 0.07 eV per atom from another program's in tests."]}, "structure": {"cell": {"a": 10.089, "b": 4.99, "c": 10.203, "beta": 115.63}, "sites": [["Ag", "4a", 0, 0, 0], ["Ag", "8f", 0.2381, 0.4532, 0.0946], ["V", "4e", 0, 0.5369, 0.25], ["O", "8f", 0.0933, 0.3334, 0.3983], ["O", "8f", 0.1209, 0.2637, 0.7124]], "relaxed_in": "r²SCAN", "starting_structure": "a measured one from the Crystallography Open Database", "before_relaxation": {"space_group": "C2/c", "cell": {"a": 10.177, "b": 4.979, "c": 10.215, "beta": 115.69}, "sites": [["Ag", "4a", 0, 0, 0], ["Ag", "8f", 0.2398, 0.4592, 0.0977], ["V", "4e", 0, 0.5362, 0.25], ["O", "8f", 0.0936, 0.3343, 0.3973], ["O", "8f", 0.1185, 0.2639, 0.7107]]}}, "values": {"volume_Å3_per_atom": 14.47, "density_g_per_cm3": 6.29, "formation_energy_eV_per_atom": -1.237, "band_gap_eV": 1.13, "least_direct_gap_eV": 1.44, "magnetic_order": "none"}, "measured": ["Measured at 100 K: a = 10.177 Å, b = 4.979 Å, c = 10.215 Å and β = 115.69° (Cloet et al., Chemistry of Materials, 2012; COD 4001677). The relaxed volume is 0.7% smaller. In the measured cell, the relaxed fractional coordinates put every atom within 0.05 Å of its measured place."], "notes_on_the_results": {"notes": ["Relaxed Ag₃VO₄: space group C2/c, 16 atoms in the primitive cell, 14.47 Å³ per atom, 6.29 g/cm³", "Neighbours: Ag1 has 4 O (2 at 2.36 and 2 at 2.37 Å) and 4 Ag (2 at 3.13 and 2 at 3.19 Å) [AgO₄ square, angles 82 to 98°]. Ag2 has 4 O (2 at 2.16 to 2.18 and 2 at 2.46 to 2.53 Å, the nearest two 179° apart), 3 Ag (1 at 2.88, 1 at 3.13 and 1 at 3.19 Å) and 1 V at 3.19 Å. V has 4 O (2 at 1.72 and 2 at 1.74 Å) [VO₄ tetrahedron]. O1 has 1 V at 1.72 Å and 3 Ag (1 at 2.18, 1 at 2.36 and 1 at 2.53 Å). O2 has 1 V at 1.74 Å and 3 Ag (1 at 2.16, 1 at 2.37 and 1 at 2.46 Å).", "Formation energy: −1.237 eV per atom, from fcc Ag (space group Fm-3m), bcc V (space group Im-3m) and O₂ molecules.", "Magnetism: no moments. No lower state came from starting with parallel or opposed spins.", "Band gap (r²SCAN): 1.13 eV, indirect, from a point near k = (0, 0.58, 0) to a point near k = (0, 0.13, 0). The least direct gap is 1.44 eV, at a point near k = (0, 0.31, 0). Here k is in the reciprocal axes of the conventional cell."]}, "run_times": {"this_calculation": ["ABINIT, r²SCAN single point, 4 runs (16 atoms): from 3.4 min (25 k-points, light settings) to 12 min (25 k-points, spin-polarised, light settings) on 16 vCPUs (AMD EPYC), summing to 35 min.", "The learned potential PET-OMat, finite-difference Hessian to precondition DFT's relaxation (16 atoms): 11 s on 4 vCPUs (Intel Xeon).", "ABINIT, r²SCAN relaxation (16 atoms, 24 k-points, 5 steps): 13 min on 16 vCPUs (AMD EPYC).", "ABINIT, r²SCAN single point with band energies (16 atoms, 50 k-points, bands at 140 k-points): 9.8 min on 16 vCPUs (AMD EPYC).", "Together these used 15 vCPU-hours."]}}